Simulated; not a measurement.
{"formula": "LiMoF6", "space_group": "C2/m", "property": "electric field gradients and quadrupole couplings", "method": {"name": "r²SCAN+U (U = 2.7 eV on Mo)", "program": "dft", "known_error": "In our tests on 74 crystals, none a known magnet or with a U, 83 quadrupole couplings lay typically 10% from the measured ones, but small ones can be far off, and in four salts with nearly degenerate d orbitals Fe's Mössbauer splittings were mostly 1.6 to 3 times too large."}, "notes": ["The gradients are for atoms at rest. Vzz is the tensor's principal value of largest size. A coupling is the size of eQVzz/h, for the isotope's tabulated quadrupole moment Q (Stone, IAEA, INDC(NDS)-0833, 2021). A site's number counts its element's sites in the structure's order.", "The gradients are those of the magnetic state, whose order, uneven filling of the orbitals or slight distortion can give a site a gradient or an asymmetry that the structure's symmetry forbids. Where it makes a site's atoms differ, the largest is given. An NQR line leaves out the hyperfine field of that order, which would split it.", "The remaining notes are on the crystal's structure and ground state.", "The gap in r²SCAN+U may be too narrow, but a U on Mo or W can also open a gap in a crystal that is really a metal.", "r²SCAN+U can choose the wrong magnetic order, or give one to a crystal that really has none.", "A U can give moments to a compound with one d electron that really has none, as it does the metal SrVO₃, and VO₂, whose ions really pair.", "With a U, an order of the d orbitals can distort a crystal far more than it really does."], "caution": "The crystal's structure or ground state is in some doubt; see the notes after the results.", "structure": {"cell": {"a": 9.06, "b": 5.582, "c": 5.211, "beta": 124.7}, "sites": [["Li", "2a", 0, 0, 0], ["Mo", "2d", 0, 0.5, 0.5], ["F", "4i", 0.2559, 0, 0.1468], ["F", "8j", 0.0517, 0.2564, 0.3138]], "relaxed_in": "r²SCAN+U (U = 2.7 eV on Mo)", "starting_structure": "a calculated one, made by putting other elements into a structure from the Materials Project or the Crystallography Open Database and relaxing it with the learned potential PET-OMat"}, "values": {"sites": {"Li": {"Vzz_1e21_V_per_m2": -0.052, "asymmetry": 0.15, "Vzz_axis": "towards a neighbouring F", "isotope": "7Li", "quadrupole_coupling_size_MHz": 0.05, "highest_NQR_line_MHz": 0.025}, "Mo": {"Vzz_1e21_V_per_m2": 17.1, "asymmetry": 0.13, "isotope": "95Mo", "quadrupole_coupling_size_MHz": 9.08, "highest_NQR_line_MHz": 2.71}, "F1": {"Vzz_1e21_V_per_m2": 8.54, "asymmetry": 0.71}, "F2": {"Vzz_1e21_V_per_m2": 7.42, "asymmetry": 0.45}}}, "ground_state": {"method": "r²SCAN+U", "program": "dft", "energy_above_hull_meV_per_atom": 0, "magnetic_order": "ferromagnetic", "kind_of_order_is_decided_in_this_method": false}, "notes_on_the_results": {"notes": ["The remaining notes are on the crystal's structure and ground state.", "The crystal's relaxation moved far from the starting structure.", "The crystal's relaxation began in space group Fm-3m with 8 atoms in the primitive cell, and didn't keep that symmetry.", "The magnetic order is undecided, since the lowest states are too close to rank with confidence.", "The gap depends on the order: in r²SCAN+U and on the same k-points, another state, with opposed spins and no net moment, has a gap that is 0.06 eV wider.", "The electrons with a U may settle in several states, and this is the lowest that a search found in this cell."]}, "run_times": {"this_property": ["r²SCAN+U single point with electric field gradients (8 atoms, 384 k-points, spin-polarised): 9 s on 16 vCPUs (AMD EPYC)."]}}